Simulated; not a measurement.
{"formula": "Sr2Pt3Zn4Ga", "space_group": "P-4m2", "property": "optical response and colour of a metal", "method": {"name": "r²SCAN", "program": "dft", "known_error": "In our tests on 21 metals, its reflectance near 633 nm missed the measured one by 4 percentage points in the median, but by 19 to 28 in copper, TiN and AuAl₂, and in an earlier test by 38 in VN."}, "notes": ["The spectrum is that of independent particles, without local fields or spin–orbit coupling. The free electrons' damping isn't calculated, but taken as 0.1 eV. The transitions between bands are smeared by 0.1 eV, and their lifetimes, which would smooth peaks and dips, are left out.", "A reflectance is a flat surface's at normal incidence, and the colour is that of its mirror reflection in daylight. They and ε are means over polarisations. The film is free-standing and has that mean ε, and the sunlight is AM1.5G. The sphere is far smaller than the wavelength, and a value for a range is a mean over photon energy.", "The lowest plasmon is taken as the first energy at which ε₁ rises through zero with an ε₂ under 2, or under 5 if that zero is sharp. The strongest peak of energy loss can lie far higher. Over 8 eV ε₁ often grazes zero, so the plasmon can be many eV wide, and another zero could have counted. Its energy hasn't been tested against measurement."], "values": {"unscreened_plasma_energy_of_free_electrons_eV": 4.74, "least_unscreened_plasma_energy_over_polarisations_eV": 3.87, "polarisation_of_plasmon_and_onset": "across c", "lowest_plasmon_eV": 11.57, "interband_onset_eV": null, "reflectance_percent": {"450 nm": 53, "550 nm": 63, "633 nm": 66, "650 nm": 66}, "permittivity_at_633_nm": {"ε1": -11, "ε2": 17}, "interband_ε2": {"0.5 eV": 82, "0.75 eV": 55, "1 eV": 36, "1.25 eV": 26, "1.5 eV": 20, "2 eV": 16, "3 eV": 9.0, "5 eV": 4.4}, "plasmonic_quality_−ε1/ε2_at_633_nm": 0.64, "colour_CIELAB": {"L*": 83, "a*": 0, "b*": 9, "C*": 9}, "sunlight_absorbed_by_an_opaque_piece_percent": 33, "daylight_through_a_10_nm_film_percent": 31, "width_of_hyperbolic_range_eV": 0.0, "absorption_of_a_small_sphere_in_water_um2_per_um3": {"400 to 700 nm": 22, "700 to 1350 nm": 4.9}, "mean_interband_ε2_from_800_to_2500_nm": 40}, "structure": {"cell": {"a": 4.239, "c": 10.916}, "sites": [["Sr", "2g", 0, 0.5, 0.252], ["Pt", "1a", 0, 0, 0], ["Pt", "2g", 0, 0.5, 0.6327], ["Zn", "1c", 0.5, 0.5, 0.5], ["Zn", "1d", 0, 0, 0.5], ["Zn", "2g", 0, 0.5, 0.8658], ["Ga", "1b", 0.5, 0.5, 0]], "relaxed_in": "r²SCAN", "starting_structure": "a calculated one from the Alexandria database"}, "ground_state": {"method": "r²SCAN", "program": "dft", "energy_above_hull_meV_per_atom": 61, "magnetic_order": "none"}, "notes_on_the_results": {"notes": ["The free electrons' plasma energy is 4.74 eV (5.1 across c and 3.9 along c). The plasmon is given for light polarised across c, where the crystal conducts best. That polarisation's ε₁ first rises through zero at 6.67 eV, but with an ε₂ of 2.5 that is too damped to count as a plasmon. With such a loss a zero counts only if its width is under a fifth of its energy, and this one's width is 3.94 eV. The lowest zero that is sharp, or has little loss, is the plasmon at 11.57 eV.", "For light polarised across c, the ε₂ of the transitions between bands is already over 1 at 0.3 eV, the lowest energy that is looked at, so no onset is given. A clear window, in which it stays under 1 just above the plasmon, is looked for only where the plasmon lies under 5 eV.", "At 633 nm, depending on the polarisation, it reflects 65% across c and 68% along c, a contrast of 3 points.", "The absorption of a small sphere of it in water has no strong, clear peak between 0.5 and 5 eV, but rises to 108 μm² per μm³ by 5 eV. The sphere's plasmon needs ε₁ near −3.5 and a small ε₂.", "From 0.65 eV to 0.82 eV, ε₁ is negative for one polarisation and positive for another. But to count as hyperbolic it has to be larger in size than ε₂ in both, and no such range is 0.05 eV wide. Within that stretch it comes nearest at 0.76 eV, where ε is −57 + 52i across c and 7.8 + 75i along c."]}, "run_times": {"this_property": ["r²SCAN single point with independent-particle optics (10 atoms, 300 k-points, 75-point k-mesh for the optics, 153 bands, k·p interpolation between the k-points): 2.1 min on 4 vCPUs (AMD EPYC)."]}}